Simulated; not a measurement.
{"formula": "AcTh2GeN5", "space_group": "I4/mcm", "property": "electric field gradients and quadrupole couplings", "method": {"name": "r²SCAN", "program": "dft", "known_error": "In our tests on 74 crystals, 83 quadrupole couplings of various elements lay typically 10% from the measured ones, and within 25% four times in five, though small ones can be far off."}, "notes": ["The gradients are for atoms at rest. Vzz is the tensor's principal value of largest size. A coupling is the size of eQVzz/h, for the isotope's tabulated quadrupole moment Q (Stone, IAEA, INDC(NDS)-0833, 2021). A site's number counts its element's sites in the structure's order.", "Spin–orbit coupling is left out, which can move the gradients at and beside Th. In our tests it moved some heavy elements' by next to nothing, and Bi's in Bi₂Se₃ by over half.", "We haven't compared a gradient at Ac and Th with measurement, so the known error doesn't cover it.", "The remaining notes are on the crystal's structure and ground state.", "The gap in r²SCAN is typically 20 to 30% too narrow, by our tests."], "structure": {"cell": {"a": 6.885, "c": 11.481}, "sites": [["Ac", "4a", 0, 0, 0.25], ["Th", "8h", 0.1827, 0.6827, 0], ["Ge", "4b", 0, 0.5, 0.25], ["N", "4c", 0, 0, 0], ["N", "16l", 0.1436, 0.6436, 0.3581]], "relaxed_in": "r²SCAN", "starting_structure": "a calculated one from the Alexandria database"}, "values": {"sites": {"Ac": {"Vzz_1e21_V_per_m2": -14.2, "asymmetry": 0.0}, "Th": {"Vzz_1e21_V_per_m2": -25.3, "asymmetry": 0.61, "isotope": "229Th", "quadrupole_coupling_size_MHz": 1903, "highest_NQR_line_MHz": 537}, "Ge": {"Vzz_1e21_V_per_m2": -4.16, "asymmetry": 0.0, "isotope": "73Ge", "quadrupole_coupling_size_MHz": 19.7, "highest_NQR_line_MHz": 3.28}, "N1": {"Vzz_1e21_V_per_m2": 1.32, "asymmetry": 0.0, "Vzz_axis": "along c", "isotope": "14N", "quadrupole_coupling_size_MHz": 0.654, "highest_NQR_line_MHz": 0.49}, "N2": {"Vzz_1e21_V_per_m2": 2.44, "asymmetry": 0.41, "Vzz_axis": "at 18° to its shortest bond (to Ge)", "isotope": "14N", "quadrupole_coupling_size_MHz": 1.21, "highest_NQR_line_MHz": 1.03}}}, "ground_state": {"method": "r²SCAN", "program": "dft", "energy_above_hull_meV_per_atom": 0, "magnetic_order": "none"}, "notes_on_the_results": {"notes": ["By Löwdin's projections, N1's p orbital along the axis of Vzz holds 1.37 electrons, and the two across it 1.37 each on average; N2's p orbital along the axis of Vzz holds 1.31 electrons, and the two across it 1.44 each on average. These counts move charge from anions to cations, so they compare only between sites with like neighbours, and to about 0.03 electron. In our tests an imbalance of under 0.2 electron followed the gradient poorly."]}, "run_times": {"this_property": ["r²SCAN single point with electric field gradients (18 atoms, 144 k-points): 21 s on 4 vCPUs (Intel Xeon).", "r²SCAN single point (18 atoms, 144 k-points): 27 s on 4 vCPUs (Intel Xeon).", "Together these used 3.2 vCPU-minutes."]}}